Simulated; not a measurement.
{"formula": "Sc12Mg3Hf", "space_group": "P4/mmm", "property": "altermagnetism and spin splitting", "method": {"name": "r²SCAN", "program": "dft", "known_error": "Its classing of a given order agreed with a second analysis for all 137 antiferromagnets in our tests, so it is as sure as the calculated order and structure."}, "notes": ["The values leave out spin–orbit coupling.", "The remaining notes are on the crystal's structure and ground state.", "r²SCAN can give a metal moments that are too large, or that the real one lacks, and can choose the wrong order."], "caution": "The crystal's structure or ground state is in some doubt; see the notes after the results.", "values": {"is_altermagnet": false, "largest_spin_moment_within_a_sphere_μB": 0.53}, "structure": {"cell": {"a": 4.61, "c": 18.357}, "sites": [["Sc", "1a", 0, 0, 0], ["Sc", "1b", 0, 0, 0.5], ["Sc", "2g", 0, 0, 0.2478], ["Sc", "4i", 0, 0.5, 0.126], ["Sc", "4i", 0, 0.5, 0.3792], ["Mg", "1c", 0.5, 0.5, 0], ["Mg", "2h", 0.5, 0.5, 0.251], ["Hf", "1d", 0.5, 0.5, 0.5]], "relaxed_in": "r²SCAN", "starting_structure": "a calculated one from the Alexandria database"}, "ground_state": {"method": "r²SCAN", "program": "dft", "energy_above_hull_meV_per_atom": 63, "magnetic_order": "antiferromagnetic", "kind_of_order_is_decided_in_this_method": false}, "notes_on_the_results": {"notes": ["In the calculated order, spins are parallel out to 3.34 Å, and opposed in all of the Sc5–Sc5 pairs at 4.43 Å and in none of the Sc1–Sc3 pairs at 4.55 Å. An element's sites are numbered as they come in the structure. The real crystal's pattern can be another.", "It isn't an altermagnet, since a translation takes one spin's atoms to the other's, which makes the two spins' bands the same at every k-point. None of the orders that were searched is one.", "The remaining notes are on the crystal's structure and ground state.", "The magnetic order is undecided, since the lowest states are too close to rank with confidence."]}}